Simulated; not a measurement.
{"formula": "RbK2LaI6", "space_group": "R3", "property": "relaxed structure and formation energy", "method": {"name": "r²SCAN+rVV10", "program": "our DFT code"}, "notes": ["A learned potential took the relaxation's first steps, and DFT finished it. No distortion of lower symmetry was looked for, except any that an order of spins or orbitals brings, so the crystal may be unstable against one.", "The values with spin–orbit coupling rest on a further run, with no atom moved. All the others leave it out. In our tests on six compounds, our DFT code and VASP differed by 0.01 eV per atom on average in the coupling's effect on the formation energy.", "The hull is built from a list of measured and predicted phases of these elements, in the same method. Most of those were relaxed by a learned potential and then loosely by DFT, which in a few left the potential's cell as it was.", "A label such as K1 counts that element's sites, in the structure's order.", "The formation energy is relative to bcc Rb, bcc K, double hcp La and solid I₂.", "Our list of phases has no other structure of this formula, so none was compared.", "The gap of a halide in r²SCAN+rVV10 is typically 25 to 35% too narrow, by our tests.", "With spin–orbit coupling a gap in r²SCAN+rVV10 is usually too narrow, so it needn't be nearer the real one than the gap without."], "structure": {"cell": {"a": 8.718, "c": 22.471}, "sites": [["Rb", "3a", 0, 0, 0], ["K", "3a", 0, 0, 0.2006], ["K", "3a", 0, 0, 0.7182], ["La", "3a", 0, 0, 0.5152], ["I", "9b", 0.0466, 0.3442, 0.1052], ["I", "9b", 0.0578, 0.6833, 0.2707]], "relaxed_in": "r²SCAN+rVV10", "before_relaxation": {"source": "a calculated one from the Alexandria database", "space_group": "R3", "cell": {"a": 8.857, "c": 23.451}, "sites": [["Rb", "3a", 0, 0, 0], ["K", "3a", 0, 0, 0.1989], ["K", "3a", 0, 0, 0.7101], ["La", "3a", 0, 0, 0.5103], ["I", "9b", 0.0449, 0.3471, 0.1047], ["I", "9b", 0.0545, 0.6708, 0.2625]]}}, "values": {"formation_energy_eV_per_atom": -1.688, "energy_above_hull_meV_per_atom": 66, "cohesive_energy_eV_per_atom": 3.25, "band_gap_eV": 3.72, "gap_is_direct": true, "least_direct_gap_eV": 3.72, "density_g_per_cm3": 3.58, "volume_Å3_per_atom": 49.3, "magnetic_order": "none", "formation_energy_with_spin_orbit_eV_per_atom": -1.673, "band_gap_with_spin_orbit_eV": 3.39, "least_direct_gap_with_spin_orbit_eV": 3.39, "dimensions_of_bonding": 3, "is_polar": true, "nearest_neighbours_Å": {"La–I": 3.18, "K–I": 3.43, "Rb–I": 3.54}, "neighbours": {"Rb": "6 I (3 at 3.54 and 3 at 3.68 Å) [RbI₆ octahedron, angles 83 to 105°]", "K1": "6 I (3 at 3.43 and 3 at 3.54 Å) [KI₆ octahedron, angles 77 to 101°]", "K2": "6 I (3 at 3.48 and 3 at 3.57 Å) [KI₆ octahedron, angles 74 to 109°]", "La": "6 I at 3.18 Å [LaI₆ octahedron, angles 85 to 96°]", "I1": "1 La at 3.18 Å, 2 K at 3.48 and 3.54 Å and 1 Rb at 3.68 Å", "I2": "1 La at 3.18 Å, 2 K at 3.43 and 3.57 Å and 1 Rb at 3.54 Å"}, "lowest_mixture_of_other_formulas": [{"formula": "K2LaI5", "space_group": "Pnma", "share_of_atoms": 0.4, "formation_energy_eV_per_atom": -1.755, "structure_is_from": "the Materials Project"}, {"formula": "Rb2LaI5", "space_group": "Pnma", "share_of_atoms": 0.4, "formation_energy_eV_per_atom": -1.783, "structure_is_from": "the Materials Project"}, {"formula": "KI", "space_group": "Fm-3m", "share_of_atoms": 0.2, "formation_energy_eV_per_atom": -1.693, "structure_is_from": "the Materials Project"}], "energy_above_that_mixture_meV_per_atom": 66}, "notes_on_the_results": {"notes": ["No moments survive from a start with parallel spins.", "The band gap is direct, at Γ. The conduction bands are as low at the zone-boundary point k = (0.5, 0, 0.5), to within 0.01 eV. Here k is in the reciprocal axes of the conventional cell."], "on_the_method": {"known_error": "On compounds with a large volume per atom in our tests, it missed measured formation enthalpies by 0.06 eV per atom and volumes by 1.7% on average. Its competing phases and elements may have used any of our builds. Put on one zero, their energies agreed within 0.13 meV per atom in nine of ten, but about one magnetic run in fifty ended in another state."}}, "run_times": {"relaxation_and_ground_state": ["The learned potential PET-MAD, first guess at the structure, which DFT may not use (10 atoms): 15 s on 4 vCPUs (AMD EPYC).", "Our DFT code, r²SCAN+rVV10 single point, 2 runs (10 atoms): 5 s (16 k-points) and 28 s (25 k-points, spin-polarised) on 4 vCPUs.", "Our DFT code, r²SCAN+rVV10 relaxation, 2 runs (10 atoms): 10 s (25 k-points, 6 steps) and 16 s (98 k-points, 2 steps) on 16 vCPUs (Intel Xeon).", "Our DFT code, r²SCAN+rVV10 single point with band energies, 2 runs (10 atoms, 25 k-points): 10 s (bands at 25 k-points) and 13 s (bands at 44 k-points) on 16 vCPUs.", "Our DFT code, r²SCAN+rVV10+SOC single point with band energies, 2 runs (10 atoms, 16 k-points): 13 s (with a search for the band edges over many further k-points) and 19 s (bands at 9 k-points) on 16 vCPUs (Intel Xeon).", "Together these used 25 vCPU-minutes."]}}